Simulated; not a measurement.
{"formula": "TiTa4Nb3", "space_group": "Pmmm", "property": "magnetic moments under pressure", "method": {"name": "r²SCAN, from cells of slightly less and more volume with the shape and atoms relaxed, at 0 K", "program": "dft", "known_error": "In our tests of r²SCAN on three strongly magnetic metals, the net moment's fall with pressure was within 12% of the measured one in two of them, but three times too small in YFe₂, and in 29 crystals whose d ln m/d ln V was 1 or more, another meta-GGA found no magnetic order in half, and typically differed by a factor of two in the rest."}, "notes": ["The values leave out spin–orbit coupling."], "caution": "The crystal's structure or ground state is in some doubt; see the notes after the results.", "structure": {"cell": {"a": 3.305, "b": 4.658, "c": 9.301}, "sites": [["Ti", "1a", 0, 0, 0], ["Ta", "1f", 0.5, 0.5, 0], ["Ta", "1h", 0.5, 0.5, 0.5], ["Ta", "2s", 0.5, 0, 0.2526], ["Nb", "1c", 0, 0, 0.5], ["Nb", "2r", 0, 0.5, 0.2452]], "relaxed_in": "r²SCAN", "starting_structure": "a calculated one from the Alexandria database"}, "values": {"log_moment_slope_with_log_volume": 17.3, "hydrostatic_bulk_modulus_GPa": 175}, "ground_state": {"method": "r²SCAN", "program": "dft", "energy_above_hull_meV_per_atom": 31, "magnetic_order": "antiferromagnetic", "kind_of_order_is_decided_in_this_method": false}, "notes_on_the_results": {"notes": ["With 2% less and more volume (steps of 0.02 in ln V), and the shape and atoms relaxed, in the same magnetic order, the pressure changes by +3.63 and −3.37 GPa, which is a bulk modulus of 175 GPa. Each 1% of volume changes a by 0.33%, b by 0.33% and c by 0.33%.", "The integral of the spin density's size, which is 0.13 μB per atom, changes by −40.05% when squeezed and by +29.34% when stretched, so d ln m/d ln V is 17.35.", "The remaining notes are on the crystal's structure and ground state.", "The magnetic order is undecided, since the lowest states are too close to rank with confidence. Only some starts reach its moments, and DFT often gives such a metal moments that the real one lacks, so this one's may not be real."]}, "run_times": {"this_property": ["r²SCAN relaxation in a fixed cell, 10 runs (16 atoms, 320 k-points, spin-polarised): from 41 s (1 step) to 97 s (3 steps) on 16 vCPUs (AMD EPYC), summing to 11 min."]}}